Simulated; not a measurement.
{"formula": "Ni2PtF8", "space_group": "C2/m", "property": "electronic permittivity and Born charges", "method": {"name": "HSE06 perturbation theory, with the ions held, on the structure from r²SCAN+U (U = 2.4 eV on Ni), in its magnetic order and averaged over that order's domains", "program": "dft", "known_error": "In our tests of HSE06 on 15 magnetic insulators, beside four in which it gave no value or didn't finish, the electronic permittivity was typically 6% from the measured one, and no crystal's mean error was much over 10%, except in two compounds of Eu, whose values were 20 and 51% too high."}, "notes": ["The indices and the reflectance, at normal incidence, hold well below the gap and above the vibrations, and the polarisability is by Clausius and Mossotti's relation. A single permittivity is a mean over directions, and the single index and the reflectance follow from the mean electronic permittivity. The principal indices are listed lowest first, and the birefringence is their spread.", "Tensors have x along a and y in the plane of a and b, and a Born tensor is that of the atom at its site's listed position, with a row for each direction of the field. An element's sites are numbered in the structure's order.", "The structure's stability wasn't tested in HSE06.", "The values leave out spin–orbit coupling.", "The remaining notes are on the crystal's structure and ground state.", "In our tests on five chlorides and bromides, the gap in r²SCAN with a U was up to 1.5 eV too narrow. We have tested no fluoride, whose gap may be several eV too narrow.", "With spin–orbit coupling a gap in r²SCAN+U is usually too narrow, so it needn't be nearer the real one than the gap without.", "r²SCAN+U can choose the wrong magnetic order, or give one to a crystal that really has none."], "values": {"electronic_permittivity": 2.8, "refractive_index": 1.67, "principal_refractive_indices": [1.605, 1.705, 1.709], "birefringence": 0.104, "reflectance_below_the_gap": 0.063, "electronic_polarisability_Å3_per_formula_unit": 11.6, "electronic_permittivity_tensor": [[2.91, 0, 0.05], [0, 2.91, 0], [0.05, 0, 2.58]], "born_charges_e": [{"site": "Ni", "mean": 2.38, "tensor": [[2.39, 0, -0.06], [0, 2.55, 0], [0.2, 0, 2.19]]}, {"site": "Pt", "mean": 3.26, "tensor": [[3.63, 0, 0.22], [0, 3.45, 0], [-0.03, 0, 2.69]]}, {"site": "F1", "mean": -0.97, "tensor": [[-1.89, 0, -0.52], [0, -0.35, 0], [-0.55, 0, -0.66]]}, {"site": "F2", "mean": -1.12, "tensor": [[-1.03, 0, 0], [0, -0.69, 0], [-0.11, 0, -1.64]]}, {"site": "F3", "mean": -0.96, "tensor": [[-0.64, -0.55, 0.23], [-0.55, -1.62, 0.45], [0.24, 0.44, -0.61]]}]}, "structure": {"cell": {"a": 9.28, "b": 6.744, "c": 4.144, "beta": 92.19}, "sites": [["Ni", "4i", 0.3834, 0, 0.2309], ["Pt", "2a", 0, 0, 0], ["F", "4i", 0.1735, 0, 0.2765], ["F", "4i", 0.4031, 0, 0.7374], ["F", "8j", 0.1046, 0.2033, 0.7696]], "relaxed_in": "r²SCAN+U (U = 2.4 eV on Ni)", "starting_structure": "a calculated one from the Alexandria database"}, "ground_state": {"method": "r²SCAN+U", "program": "dft", "energy_above_hull_meV_per_atom": 67, "magnetic_order": "antiferromagnetic"}, "run_times": {"this_property": ["HSE06 single point (22 atoms, 3×3×3 k-mesh, spin-polarised): 49 s on 16 vCPUs (Intel Xeon).", "HSE06 DFPT permittivity and Born charges with their ground state (22 atoms, 3×3×3 k-mesh, further k-points of its own for the field's response, spin-polarised): 11 min on 32 vCPUs (Intel Xeon).", "Together these used 6.0 vCPU-hours."]}}